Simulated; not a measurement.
{"formula": "Ba3Mg3Al8", "space_group": "Immm", "property": "plasma frequency and Fermi velocity", "method": {"name": "r²SCAN", "program": "The DFT code and BoltzTraP2 26.3.1", "known_error": "In our tests on 28 metals, its plasma frequencies missed the measured ones by 13% in the median and were mostly too high, most of all in the magnets Fe and FeSn, at 1.7 and 2.6 times the measured."}, "notes": ["BoltzTraP2 interpolated the bands from 2022 irreducible k-points. The sums over the Fermi surface are at 300 K, without spin–orbit coupling. The plasma frequency is Drude's, unscreened. All electrons are taken to have one mean free path λ, which isn't calculated. Correlations that make electrons heavier are left out."], "values": {"plasma_frequency_eV": 3.0, "rms_fermi_velocity_1e5_m_per_s": 6.01, "resistivity_times_mean_free_path_1e-16_ohm_m2": 35.3, "lowest_plasma_frequency_eV": 2.33, "highest_plasma_frequency_eV": 3.42, "resistivity_times_mean_free_path_along_best_axis_1e-16_ohm_m2": 30.6, "resistivity_times_mean_free_path_along_worst_axis_1e-16_ohm_m2": 50.6}, "structure": {"cell": {"a": 4.714, "b": 10.463, "c": 14.448}, "sites": [["Ba", "2a", 0, 0, 0], ["Ba", "4i", 0, 0, 0.3048], ["Mg", "2d", 0.5, 0, 0.5], ["Mg", "4h", 0, 0.2066, 0.5], ["Al", "8l", 0, 0.2679, 0.1545], ["Al", "8l", 0, 0.3664, 0.3352]], "relaxed_in": "r²SCAN", "starting_structure": "a calculated one from the Alexandria database"}, "ground_state": {"method": "r²SCAN", "program": "dft", "energy_above_hull_meV_per_atom": 40, "magnetic_order": "none"}, "notes_on_the_results": {"notes": ["The plasma frequency is 3.42 eV along c, 3.15 along a and 2.33 along b, with a root mean square of 3.00. On their own k-mesh, these sums have 0.24 states per eV and atom at the Fermi level.", "The resistivity times λ is 30.6 × 10⁻¹⁶ Ω m² along c, 30.7 along a and 50.6 along b, with a harmonic mean of 35.3."]}, "run_times": {"this_property": ["r²SCAN single point with band energies, 9 runs (14 atoms, 135 k-points): from 10 s (bands at 120 k-points) to 77 s (bands at 2,022 k-points) on 16 vCPUs (AMD EPYC), summing to 4.0 min.", "BoltzTraP2, band interpolation and Boltzmann transport, 5 runs (14 atoms, 6 bands): from 3 s (54 irreducible k-points) to 22 s (2,022 irreducible k-points) on 4 vCPUs (AMD EPYC), summing to 36 s.", "Together these used 66 vCPU-minutes."]}}